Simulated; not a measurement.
{"formula": "RhIr2Cu", "space_group": "C2/m", "property": "orbital make-up of the electronic states", "method": {"name": "r²SCAN, with Löwdin's projections of the states", "program": "our DFT code", "known_error": "In our tests on 61 crystals, our DFT code and VASP agreed within 0.05 eV on a centre and 1 point on a share nine times in ten, but another choice of orbitals often changes a share by 10 to 60% of itself, and typically moves a centre by 0.1 eV, or by 0.3 for an early metal's d and 0.7 for a metal's p."}, "notes": ["Our DFT code projects the states on free atoms' orbitals, made orthogonal by Löwdin's method, and our own script averages over energy, so counts and shares are approximate.", "A shell's centre is the mean energy of the middle 80% of its filled states, over all its element's atoms, and its marks are the means around their 10% and 90% points. Its count includes its share of the bonds, so a formally empty shell has one too.", "Energies are from the Fermi level, and states are counted down to −12 eV. A shell may have gaps between its marks, so its centre is a mean and needn't be a level. Weight in a distant band can pull a mark far out, and the centre too.", "Densities of states are of both spins, and are converged to about 5%, except beside narrow peaks and in dips. Those at the Fermi level are averaged over about 0.1 eV, so beside a steep edge they take in its tail.", "The rest of the states lies in shells that aren't named, such as most elements' outer s, or in no orbital, as between the atoms. Most metals' empty p shells aren't projected on, so their neighbours' counts and shares take in part of that weight.", "These states are calculated without spin–orbit coupling, which would split Ir 5d."], "structure": {"cell": {"a": 8.812, "b": 2.699, "c": 4.628, "beta": 100.29}, "sites": [["Rh", "2a", 0, 0, 0], ["Ir", "4i", 0.2515, 0, 0.747], ["Cu", "2d", 0, 0.5, 0.5]], "relaxed_in": "r²SCAN", "starting_structure": "a calculated one from the Alexandria database"}, "values": {"filled_shells": {"Rh 4d": {"electrons_per_atom": 8.2, "centre_eV": -3.01, "lower_mark_eV": -5.8, "upper_mark_eV": -0.6}, "Ir 5d": {"electrons_per_atom": 7.9, "centre_eV": -3.58, "lower_mark_eV": -6.3, "upper_mark_eV": -0.7}, "Cu 3d": {"electrons_per_atom": 9.7, "centre_eV": -2.81, "lower_mark_eV": -4.6, "upper_mark_eV": -1.3}}, "states_at_the_fermi_level_per_eV_per_atom": 0.72, "mean_states_per_eV_per_atom_in_ranges_from_the_fermi_level": {"−1.5 to 0 eV": 1.18, "−0.3 to 0 eV": 0.94, "0 to 0.3 eV": 0.77, "0 to 1.5 eV": 0.75}, "shares_at_the_fermi_level_percent": {"Ir 5d": 54, "Rh 4d": 29, "Cu 3d": 9, "the rest": 8}, "states_at_the_fermi_level_per_eV_per_atom_of_its_element": {"Rh 4d": 0.83, "Ir 5d": 0.77, "Cu 3d": 0.26}}, "ground_state": {"method": "r²SCAN", "program": "our DFT code", "energy_above_hull_meV_per_atom": 49, "magnetic_order": "none"}, "notes_on_the_results": {"notes": ["Within 1.5 eV of the Fermi level the density of states, per eV and atom and averaged over about 0.1 eV, is highest (1.46) at −1.45 eV. Within 1.5 eV of the Fermi level it is lowest (0.36) at the upper end of that range."]}, "run_times": {"this_property": ["Our DFT code, r²SCAN single point with density of states (4 atoms, 1,568 k-points, 9,375-point k-mesh for the density of states): 21 s on 16 vCPUs (AMD EPYC)."]}}